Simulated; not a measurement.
{"formula": "Sr2Ti13O22", "space_group": "C2", "property": "effective masses", "method": {"name": "r²SCAN+U without spin–orbit coupling or phonons, as the bare bands' conductivity masses, averaged over each edge's carriers at 300 K", "program": "The DFT code and BoltzTraP2 26.3.1"}, "notes": ["A carrier's mass is the harmonic mean over directions.", "The distance to the next band is the least at one k-point, among the states within 0.1 eV of the edge.", "The moments are held in their order, which a real crystal may have lost at 300 K. Another order, even of nearly the same energy, can halve or double a heavy mass.", "These masses can depend strongly on the U, and with the same U two codes differed by a quarter in one of our tests. Real carriers in such a crystal may hop as small polarons, which are left out.", "Coordinates of k are in the reciprocal axes of the conventional cell.", "The remaining notes are on the crystal's structure and ground state.", "r²SCAN+U can choose the wrong magnetic order, or give one to a crystal that really has none.", "A U can give moments to a compound with one d electron that really has none, as it does the metal SrVO₃, and VO₂, whose ions really pair.", "With a U, an order of the d orbitals can distort a crystal far more than it really does."], "caution": "Some of these results are doubtful; see the notes after them.", "values": {"electron_mass_mₑ": 7.9, "electron_masses_by_direction_mₑ": {"along b": 4.5, "at 2° from a": 8.4, "at 2° from the normal to the ab plane": 26}, "electron_density_of_states_mass_mₑ": 6.5, "effective_density_of_conduction_states_at_300_K_per_cm3": 4.1e+20, "conduction_bottom_at": "zone-boundary point k = (1, 0, 0)", "distance_to_the_next_conduction_band_of_its_spin_eV": 0.0, "hole_mass_mₑ": 11, "hole_masses_by_direction_mₑ": {"at 3° from the normal to the bc plane": 7.9, "along b": 12, "at 3° from c": 16}, "hole_density_of_states_mass_mₑ": 6.8, "effective_density_of_valence_states_at_300_K_per_cm3": 4.4e+20, "valence_top_at": "zone-boundary point k = (0.5, 0.5, 0)", "distance_to_the_next_valence_band_of_its_spin_eV": 0.01}, "structure": {"cell": {"a": 11.66, "b": 10.222, "c": 14.093, "beta": 90.14}, "sites": [["Sr", "4c", 0.2451, 0, 0.3409], ["Sr", "4c", 0.2455, 0.3318, 0.1583], ["Ti", "4c", 0.0004, 0.982, 0.0979], ["Ti", "4c", 0.0006, 0.3495, 0.5987], ["Ti", "4c", 0.0037, 0.4798, 0.9007], ["Ti", "4c", 0.004, 0.8536, 0.5988], ["Ti", "4c", 0.0059, 0.1682, 0.2522], ["Ti", "4c", 0.0182, 0.6679, 0.7491], ["Ti", "4c", 0.1191, 0.0987, 0.5688], ["Ti", "4c", 0.1189, 0.2338, 0.93], ["Ti", "4c", 0.1194, 0.7338, 0.0682], ["Ti", "4c", 0.1202, 0.6012, 0.4314], ["Ti", "4c", 0.2476, 0.5007, 0.9164], ["Ti", "4c", 0.2476, 0.6662, 0.2497], ["Ti", "4c", 0.2497, 0.3335, 0.4163], ["O", "2a", 0, 0.1388, 0], ["O", "2a", 0, 0.6245, 0], ["O", "2b", 0, 0.1957, 0.5], ["O", "2b", 0, 0.7082, 0.5], ["O", "4c", 0.004, 0.5291, 0.6552], ["O", "4c", 0.0061, 0.3123, 0.1592], ["O", "4c", 0.0061, 0.803, 0.8461], ["O", "4c", 0.0074, 0.0225, 0.3432], ["O", "4c", 0.1161, 0.7522, 0.3284], ["O", "4c", 0.1193, 0.4207, 0.4994], ["O", "4c", 0.1203, 0.9126, 0.0004], ["O", "4c", 0.121, 0.5827, 0.1731], ["O", "4c", 0.122, 0.0639, 0.1725], ["O", "4c", 0.1229, 0.4091, 0.0009], ["O", "4c", 0.1238, 0.0785, 0.8294], ["O", "4c", 0.1239, 0.9242, 0.4994], ["O", "4c", 0.1249, 0.2692, 0.3266], ["O", "4c", 0.1305, 0.5675, 0.8198], ["O", "4c", 0.1309, 0.2545, 0.6718], ["O", "4c", 0.1306, 0.7663, 0.6793], ["O", "4c", 0.2462, 0.0167, 0.6468], ["O", "4c", 0.2456, 0.6646, 0.9873], ["O", "4c", 0.2463, 0.6684, 0.5134], ["O", "4c", 0.2472, 0.3171, 0.8532]], "relaxed_in": "r²SCAN+U (U = 1.4 eV on Ti)", "starting_structure": "a guess, made by putting other elements into another crystal's structure, and relaxing or resizing it with learned potentials"}, "ground_state": {"method": "r²SCAN+U", "program": "dft", "energy_above_hull_meV_per_atom": 5, "magnetic_order": "antiferromagnetic", "kind_of_order_is_decided_in_this_method": false}, "notes_on_the_results": {"notes": ["The gap of these bands, 0.91 eV, is well under HSE06's, 1.61, but HSE06 can overstate the gaps of such compounds, so either may be the nearer.", "The remaining notes are on the crystal's structure and ground state.", "The crystal's structure is within 0.1 Å of space group C222_1.", "The crystal's relaxation began in space group C222_1 with 74 atoms in the primitive cell, and didn't keep that symmetry.", "The lowest calculated mixture of competing phases rests on the fitted energy of Ti, with which that metal's compounds are usually off by 0.1 eV for each of its atoms, and seldom by over 0.3. Alloys and other metal-rich compounds of Ti are left out in r²SCAN+U, and one of them might lower the mixture.", "The magnetic order is undecided, since the lowest states are too close to rank with confidence.", "Against the structure on which the magnetic orders were first compared, the lowest one's relaxation shifts atoms by up to 0.13 Å."], "on_the_method": {"known_error": "We have no test on magnets or on bands as narrow as its electrons' and holes', whose masses depend strongly on the functional and the U, and whose real carriers often hop as small polarons."}}, "run_times": {"this_property": ["r²SCAN+U relaxation (74 atoms, 50 k-points, spin-polarised, 2 steps): 56 min on 16 vCPUs (Intel Xeon).", "r²SCAN+U single point with band energies, 5 runs (74 atoms, 50 k-points, spin-polarised): from 2.0 min (bands at 1 k-point) to 35 min (bands at 320 k-points) on 16 vCPUs, summing to 81 min.", "BoltzTraP2, band interpolation and Boltzmann transport (74 atoms, 43 bands, 258 irreducible k-points): 10 s on 4 vCPUs (AMD EPYC).", "Together these used 37 vCPU-hours."]}}